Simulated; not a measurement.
{"formula": "Cs3Bi2Br9", "space_group": "P-3m1", "property": "infrared spectrum", "method": {"name": "r²SCAN+rVV10, from the harmonic vibrations at Γ and the Born charges, with the response to a field in r²SCAN", "program": "dft", "known_error": "In our tests of r²SCAN on 200 measured infrared and Raman lines of 41 crystals, half of the frequencies were within 1.6% and nine in ten within 7%, soft ones worst, but no intensity was compared with a measurement."}, "notes": ["By symmetry, the optical modes are 4A1g + 5Eg, seen in Raman spectra alone; 6A2u + 8Eu, seen in infrared spectra alone; and 2A1u + A2g, seen in neither.", "Only a few kinds of bond are examined in naming a mode's motion, so it may also stretch others.", "The lines are at their harmonic, transverse frequencies. Stability away from Γ wasn't calculated. Intensities are areas, averaged over directions and for a mole of the formula as it's written. A relative one has the largest as 100, and is null where symmetry forbids the line. Brackets give the direction of the field that is absorbed. Only the main shares of the kinetic energy are given.", "The values leave out spin–orbit coupling.", "The remaining notes are on the crystal's structure and ground state.", "Without spin–orbit coupling, the gap in r²SCAN+rVV10 of a compound of Pb, Bi or Po can be far wider than the real one, as it is in PbTe and Bi₂Te₃.", "With spin–orbit coupling a gap in r²SCAN+rVV10 is usually too narrow, so it needn't be nearer the real one than the gap without."], "caution": "Some of these results are doubtful; see the notes after them.", "values": {"infrared_active_lines": 14, "strongest_line_cm-1": 131, "its_intensity_km_per_mol": 685, "total_intensity_km_per_mol": 1674, "highest_polar_longitudinal_frequency_cm-1": 190, "lines": [{"frequency_cm-1": 16, "symmetry": "Eu (⊥ c)", "relative_intensity": 0, "raman_active": false, "kinetic_energy": "Br 95%"}, {"frequency_cm-1": 20, "symmetry": "A1u", "relative_intensity": null, "raman_active": false, "kinetic_energy": "Br 100%"}, {"frequency_cm-1": 28, "symmetry": "Eg", "relative_intensity": null, "raman_active": true, "kinetic_energy": "Br 83%"}, {"frequency_cm-1": 31, "symmetry": "A2u (∥ c)", "relative_intensity": 0, "raman_active": false, "kinetic_energy": "Cs 90%"}, {"frequency_cm-1": 32, "symmetry": "A2g", "relative_intensity": null, "raman_active": false, "kinetic_energy": "Br 100%"}, {"frequency_cm-1": 38, "symmetry": "Eg", "relative_intensity": null, "raman_active": true, "kinetic_energy": "Cs 85%"}, {"frequency_cm-1": 39, "symmetry": "Eu (⊥ c)", "relative_intensity": 0, "raman_active": false, "kinetic_energy": "Cs 89%"}, {"frequency_cm-1": 39, "symmetry": "A1g", "relative_intensity": null, "raman_active": true, "kinetic_energy": "Cs 94%"}, {"frequency_cm-1": 41, "symmetry": "Eu (⊥ c)", "relative_intensity": 11, "raman_active": false, "kinetic_energy": "Cs 72%"}, {"frequency_cm-1": 43, "symmetry": "A2u (∥ c)", "relative_intensity": 9, "raman_active": false, "kinetic_energy": "Cs 81%"}, {"frequency_cm-1": 49, "symmetry": "A1u", "relative_intensity": null, "raman_active": false, "kinetic_energy": "Br 100%"}, {"frequency_cm-1": 50, "symmetry": "Eu (⊥ c)", "relative_intensity": 0, "raman_active": false, "kinetic_energy": "Br 95%"}, {"frequency_cm-1": 64, "symmetry": "Eu (⊥ c)", "relative_intensity": 12, "raman_active": false, "kinetic_energy": "Br 80%, Bi 18%"}, {"frequency_cm-1": 66, "symmetry": "A2u (∥ c)", "relative_intensity": 3, "raman_active": false, "kinetic_energy": "Br 80%, Bi 18%"}, {"frequency_cm-1": 66, "symmetry": "A1g", "relative_intensity": null, "raman_active": true, "kinetic_energy": "Br 76%, Bi 20%"}, {"frequency_cm-1": 68, "symmetry": "Eg", "relative_intensity": null, "raman_active": true, "kinetic_energy": "Br 64%, Bi 31%"}, {"frequency_cm-1": 71, "symmetry": "Eu (⊥ c)", "relative_intensity": 0, "raman_active": false, "kinetic_energy": "Br 95%"}, {"frequency_cm-1": 75, "symmetry": "A2u (∥ c)", "relative_intensity": 1, "raman_active": false, "kinetic_energy": "Br 91%"}, {"frequency_cm-1": 77, "symmetry": "Eg", "relative_intensity": null, "raman_active": true, "kinetic_energy": "Br 70%, Bi 30%"}, {"frequency_cm-1": 92, "symmetry": "A1g", "relative_intensity": null, "raman_active": true, "kinetic_energy": "Bi 52%, Br 46%"}, {"frequency_cm-1": 131, "symmetry": "Eu (⊥ c)", "relative_intensity": 100, "raman_active": false, "kinetic_energy": "Br 83%, Bi 17%", "motion": "stretches Bi–Br"}, {"frequency_cm-1": 149, "symmetry": "A2u (∥ c)", "relative_intensity": 63, "raman_active": false, "kinetic_energy": "Br 69%, Bi 30%", "motion": "stretches Bi–Br"}, {"frequency_cm-1": 169, "symmetry": "Eg", "relative_intensity": null, "raman_active": true, "kinetic_energy": "Br 68%, Bi 32%", "motion": "stretches Bi–Br"}, {"frequency_cm-1": 170, "symmetry": "Eu (⊥ c)", "relative_intensity": 41, "raman_active": false, "kinetic_energy": "Br 83%, Bi 17%", "motion": "stretches Bi–Br"}, {"frequency_cm-1": 181, "symmetry": "A2u (∥ c)", "relative_intensity": 3, "raman_active": false, "kinetic_energy": "Br 97%", "motion": "stretches Bi–Br"}, {"frequency_cm-1": 195, "symmetry": "A1g", "relative_intensity": null, "raman_active": true, "kinetic_energy": "Br 76%, Bi 24%", "motion": "stretches Bi–Br"}]}, "structure": {"cell": {"a": 7.896, "c": 9.798}, "sites": [["Cs", "1a", 0, 0, 0], ["Cs", "2d", "1/3", "2/3", 0.336], ["Bi", "2d", "1/3", "2/3", 0.8068], ["Br", "3e", 0.5, 0, 0], ["Br", "6i", 0.1638, 0.8362, 0.6593]], "relaxed_in": "r²SCAN+rVV10", "starting_structure": "a measured one from the Crystallography Open Database"}, "measured": ["The measured highest Raman-active phonon that isn't an LO mode is 191 cm⁻¹, at room temperature, by Raman scattering, on a powder (Samanta et al., arXiv:2302.00226, 2023).", "A measured frequency includes anharmonicity, which a harmonic one leaves out, and a mode that the measurement doesn't see can lie higher."], "ground_state": {"method": "r²SCAN+rVV10", "program": "dft", "energy_above_hull_meV_per_atom": 0, "magnetic_order": "none"}, "notes_on_the_results": {"notes": ["The Born charges, as means over directions and each element's atoms, are 1.31 for Cs, 4.33 for Bi and −1.40 for Br. A line's dipole needn't follow from the mean Born charges, since their principal values run from 0.98 to 1.48 for Cs and from −3.64 to −0.66 for Br.", "The lowest vibration at Γ, at 16 cm⁻¹, is too near zero to tell whether the crystal would distort."]}, "run_times": {"this_property": ["r²SCAN+rVV10 finite-difference Γ-point phonons with their ground state (14 atoms, 36 k-points): 50 s on 16 vCPUs (AMD EPYC).", "r²SCAN DFPT permittivity and Born charges with their ground state (14 atoms, 36 k-points, further k-points of its own for the field's response): 15 s on 16 vCPUs (AMD EPYC).", "Together these used 17 vCPU-minutes."]}}